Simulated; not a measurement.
{"formula": "HgIn2Te3Se", "space_group": "P1", "property": "electric field gradients and quadrupole couplings", "method": {"name": "r²SCAN+rVV10", "program": "dft", "known_error": "These runs use's own PAW data, which differ from the ground state's."}, "notes": ["The gradients are for atoms at rest. Vzz is the tensor's principal value of largest size. A coupling is the size of eQVzz/h, for the isotope's tabulated quadrupole moment Q (Stone, IAEA, INDC(NDS)-0833, 2021). A site's number counts its element's sites in the structure's order.", "Spin–orbit coupling is left out, which can move the gradients at and beside Hg, In and Te. In our tests it moved some heavy elements' by next to nothing, and Bi's in Bi₂Se₃ by over half.", "We haven't compared a gradient at Hg with measurement, so the known error doesn't cover it.", "The remaining notes are on the crystal's structure and ground state.", "Without spin–orbit coupling, a narrow gap in r²SCAN+rVV10 of a compound of Sb, Te, Hg or Tl can be too wide as well as too narrow.", "With spin–orbit coupling a gap in r²SCAN+rVV10 is usually too narrow, so it needn't be nearer the real one than the gap without."], "structure": {"cell": {"a": 6.192, "b": 6.203, "c": 7.493, "alpha": 114.3, "beta": 113.67, "gamma": 90.72}, "sites": [["Hg", "1a", 0, 0, 0], ["In", "1a", 0.5104, 0.5114, 0.9947], ["In", "1a", 0.7462, 0.2691, 0.5093], ["Te", "1a", 0.1392, 0.0955, 0.7192], ["Te", "1a", 0.367, 0.8621, 0.2797], ["Te", "1a", 0.9181, 0.4259, 0.2796], ["Se", "1a", 0.6017, 0.6343, 0.7335]], "relaxed_in": "r²SCAN+rVV10", "starting_structure": "a calculated one from the Open Quantum Materials Database"}, "values": {"sites": {"Hg": {"Vzz_1e21_V_per_m2": 3.89, "asymmetry": 0.25, "Vzz_axis": "at 17° to its shortest bond (to Se)", "isotope": "201Hg", "quadrupole_coupling_size_MHz": 36.4, "highest_NQR_line_MHz": 18.4}, "In1": {"Vzz_1e21_V_per_m2": -2.0, "asymmetry": 0.62, "isotope": "115In", "quadrupole_coupling_size_MHz": 37.3, "highest_NQR_line_MHz": 6.03}, "In2": {"Vzz_1e21_V_per_m2": 2.93, "asymmetry": 0.06, "isotope": "115In", "quadrupole_coupling_size_MHz": 54.7, "highest_NQR_line_MHz": 9.11}, "Te1": {"Vzz_1e21_V_per_m2": -21.2, "asymmetry": 0.32}, "Te2": {"Vzz_1e21_V_per_m2": -20.7, "asymmetry": 0.47}, "Te3": {"Vzz_1e21_V_per_m2": -21.1, "asymmetry": 0.42}, "Se": {"Vzz_1e21_V_per_m2": -15.8, "asymmetry": 0.42}}}, "ground_state": {"method": "r²SCAN+rVV10", "program": "dft", "energy_above_hull_meV_per_atom": 8, "magnetic_order": "none"}, "run_times": {"this_property": ["r²SCAN+rVV10 single point with electric field gradients (7 atoms, 180 k-points): 75 s on 4 vCPUs (Intel Xeon)."]}}